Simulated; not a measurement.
{"formula": "CaYAuTe3", "space_group": "Pnma", "property": "orbital make-up of the electronic states", "method": {"name": "r²SCAN+rVV10, with Löwdin's projections of the states", "program": "our DFT code", "known_error": "In our tests on 61 crystals, our DFT code and VASP agreed within 0.05 eV on a centre and 1 point on a share nine times in ten, but another choice of orbitals often changes a share by 10 to 60% of itself, and typically moves a centre by 0.1 eV, or by 0.3 for an early metal's d and 0.7 for a metal's p."}, "notes": ["Our DFT code projects the states on free atoms' orbitals, made orthogonal by Löwdin's method, and our own script averages over energy, so counts and shares are approximate.", "A shell's centre is the mean energy of the middle 80% of its filled states, over all its element's atoms, and its marks are the means around their 10% and 90% points. Its count includes its share of the bonds, so a formally empty shell has one too.", "Energies are from the valence-band top, and states are counted down to −12 eV, or −17 for Y 4d, Te 5s and Te 5p. A shell may have gaps between its marks, so its centre is a mean and needn't be a level. Weight in a distant band can pull a mark far out, and the centre too.", "The shares of the highest filled and the lowest empty state are means over any states that are degenerate with them. Those within 0.3 eV can differ, since a flatter band nearby can outweigh that state.", "The rest of the states lies in shells that aren't named, such as most elements' outer s, or in no orbital, as between the atoms. Most metals' empty p shells aren't projected on, so their neighbours' counts and shares take in part of that weight.", "The empty d shell of Ca is projected on for the shares, and not for the counts.", "The d shells of Ca and Y are wide enough to take in part of the neighbours' states, so their weight in the filled states can be too high.", "These states are calculated without spin–orbit coupling, which would split Au 5d and Te 5p.", "The remaining notes are on the crystal's structure and ground state.", "Without spin–orbit coupling, a narrow gap in r²SCAN+rVV10 of a compound of Sb, Te, Hg or Tl can be too wide as well as too narrow.", "With spin–orbit coupling a gap in r²SCAN+rVV10 is usually too narrow, so it needn't be nearer the real one than the gap without."], "caution": "The crystal's structure or ground state is in some doubt; see the notes after the results.", "values": {"filled_shells": {"Y 4d": {"electrons_per_atom": 1.9, "centre_eV": null, "lower_mark_eV": null, "upper_mark_eV": -1.3}, "Au 5d": {"electrons_per_atom": 9.8, "centre_eV": -4.35, "lower_mark_eV": -5.4, "upper_mark_eV": -2.2}, "Te 5s": {"electrons_per_atom": 1.8, "centre_eV": -11.22, "lower_mark_eV": -11.8, "upper_mark_eV": -8.8}, "Te 5p": {"electrons_per_atom": 4.8, "centre_eV": -2.64, "lower_mark_eV": -4.9, "upper_mark_eV": -1.0}}, "shares_within_0.3_eV_of_the_valence_band_top_percent": {"Te 5p": 72, "Au 5d": 17, "Ca 3d": 5, "Y 4d": 4, "the rest": 2}, "shares_within_0.3_eV_of_the_conduction_band_bottom_percent": {"Y 4d": 54, "Ca 3d": 18, "Te 5p": 13, "Au 5d": 1, "Te 5s": 1, "the rest": 13}, "shares_of_the_highest_filled_state_percent": {"Te 5p": 79, "Au 5d": 15, "Y 4d": 3, "Ca 3d": 3, "the rest": 1}, "shares_of_the_lowest_empty_state_percent": {"Y 4d": 47, "Ca 3d": 20, "Te 5p": 11, "Te 5s": 2, "Au 5d": 1, "the rest": 17}}, "structure": {"cell": {"a": 14.134, "b": 4.25, "c": 11.637}, "sites": [["Ca", "4c", 0.2117, 0.25, 0.0571], ["Y", "4c", 0.0056, 0.25, 0.3249], ["Au", "4c", 0.496, 0.25, 0.5882], ["Te", "4c", 0.1169, 0.25, 0.5566], ["Te", "4c", 0.3514, 0.25, 0.7491], ["Te", "4c", 0.3719, 0.25, 0.3781]], "relaxed_in": "r²SCAN+rVV10", "starting_structure": "a calculated one from the Open Quantum Materials Database"}, "ground_state": {"method": "r²SCAN+rVV10", "program": "our DFT code", "energy_above_hull_meV_per_atom": 28, "magnetic_order": "none"}, "notes_on_the_results": {"notes": ["Part of Y 4d lies far down, among the s bands, which pull its lower mark down to −9.5 eV, and can pull its centre too, which comes out at −3.15 eV, so neither is given as a value.", "The remaining notes are on the crystal's structure and ground state.", "The ground state's band edges weren't searched for again with spin–orbit coupling, so its gap with that may be too wide."]}, "run_times": {"this_property": ["Our DFT code, r²SCAN+rVV10 single point with density of states, 2 runs (24 atoms, 63 k-points, 260-point k-mesh for the density of states): 2.2 to 2.3 min each on 16 vCPUs (Intel Xeon).", "Of these, the runs added for the analysis of the shells (methods run: r²SCAN+rVV10) used 36 vCPU-minutes.", "Of these, the runs added for the analysis of the band edges (methods run: r²SCAN+rVV10) used 35 vCPU-minutes.", "A calculation may also rest on runs that weren't added for it."]}}